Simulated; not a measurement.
{"formula": "Hg3TeSe2", "space_group": "Cc", "property": "plasma frequency and Fermi velocity", "method": {"name": "r²SCAN+rVV10", "program": "The DFT code and BoltzTraP2 26.3.1", "known_error": "In our tests on 28 metals, its plasma frequencies missed the measured ones by 13% in the median and were mostly too high, most of all in the magnets Fe and FeSn, at 1.7 and 2.6 times the measured."}, "caution": "Some of these results are doubtful; see the notes after them.", "structure": {"cell": {"a": 7.672, "b": 13.311, "c": 7.678, "beta": 109.4}, "sites": [["Hg", "4a", 0, 0.0821, 0], ["Hg", "4a", 0.0125, 0.2416, 0.5049], ["Hg", "4a", 0.0147, 0.4068, 0.0239], ["Te", "4a", 0.3866, 0.0853, 0.136], ["Se", "4a", 0.3823, 0.2555, 0.635], ["Se", "4a", 0.3828, 0.4181, 0.1321]], "relaxed_in": "r²SCAN+rVV10", "starting_structure": "a calculated one from the Alexandria database"}, "values": {"plasma_frequency_eV": null, "rms_fermi_velocity_1e5_m_per_s": null, "resistivity_times_mean_free_path_1e-16_ohm_m2": null}, "ground_state": {"method": "r²SCAN+rVV10", "program": "dft", "energy_above_hull_meV_per_atom": 21, "magnetic_order": "none"}, "notes_on_the_results": {"notes": ["BoltzTraP2 interpolated the bands from 1241 irreducible k-points. The sums over the Fermi surface are at 300 K, without spin–orbit coupling. The plasma frequency is Drude's, unscreened. All electrons are taken to have one mean free path λ, which isn't calculated. Correlations that make electrons heavier are left out. The figures below failed a check, so they are only a guide, and aren't given as values.", "The plasma frequency is 0.21 eV at 5° from the normal to the ab plane, 0.20 at 5° from a and 0.19 along b, with a root mean square of 0.20. The root-mean-square velocity is 3.19 × 10⁵ m/s.", "The resistivity times λ is 4300 × 10⁻¹⁶ Ω m² at 6° from the normal to the ab plane, 4800 at 6° from a and 5600 along b, with a harmonic mean of 4800. A product of over 999 isn't given as a value, since it is only rough, and the k-mesh's noise can make it far too low.", "With under 0.02 states per eV and atom at the Fermi level the sums are unsure, since the k-meshes may miss or misjudge such small pockets of carriers. The valence and conduction bands overlap by next to nothing, if at all, so the number of carriers depends strongly on the temperature.", "A plasma frequency under 0.2 eV may be mostly the k-mesh's noise.", "A check of the slopes at some points suggests that the interpolation makes the plasma frequency about 5% too low.", "The remaining notes are on the crystal's structure and ground state.", "The ground state's bands, in r²SCAN+rVV10, touch or overlap only slightly, and that functional can close a real gap."]}, "run_times": {"this_property": ["r²SCAN+rVV10 single point with band energies, 7 runs (12 atoms, 5×5×5 k-mesh): from 54 s (bands at 68 k-points) to 7.9 min (bands at 1,241 k-points) on 16 vCPUs, summing to 16 min.", "BoltzTraP2, band interpolation and Boltzmann transport, 4 runs (12 atoms, 3 bands): from 2 s (68 irreducible k-points) to 6 s (1,241 irreducible k-points) on 4 vCPUs, summing to 12 s.", "Together these used 4.3 vCPU-hours."]}}